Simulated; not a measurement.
{"material": "VNi₂ on AlGaN₂(000-1)", "family": "contacts to nitride semiconductors", "design": {"semiconductor": "AlGaN2", "face": "(000-1)", "contact": "VNi2"}, "name": "VNi₂ on AlGaN₂(000-1)", "semiconductor": "AlGaN2", "semiconductor_face": "(000-1)", "contact": "VNi2", "contact_structure": "relaxed from COD 1523674", "contact_space_group": "Immm", "spin": "none, so any magnetic order is left out", "terminating_element": null, "segregated_element": null, "method": "Periodic cells of alternating semiconductor and contact, each with two interfaces and its own orientation of the contact, which takes the strain. The learned potential PET-MAD chose each cell's endings and arrangement. Our DFT code then relaxed all but the semiconductor's middle in r²SCAN (PAW, 480 eV). A barrier joins r²SCAN's Fermi level to the bulk's HSE06 band edges through the electrostatic potential in that middle, with spin–orbit coupling in the valence edge. It is the named face's, and the interface energy is the mean of that face's and the opposite one's. The interface energy is against the bulk semiconductor and the strained contact, whose strain energy is the learned potential's, at the chemical potentials given, which are in the middle of any range that is left free, and against the pure element for any added atoms. That with no reservoir has each cell at the potentials that favour it least, of those that the two crystals allow with the difference between the two mixed elements held as given. A relaxation has settled once its forces are under 0.12 eV/Å and the next step promises under 0.03 eV, or once they are under 0.35 eV/Å and two steps have gained under 0.03 eV.", "check_against_measurements": {"summary": "This method failed its comparison with measurements on such contacts. Against published electron barriers of 13 contacts on GaN and AlN, it was 1.16 eV off (root mean square), though studies of n-type and p-type layers differ by more than that among themselves. Within one study, the difference between two contacts was 1.00 eV off, which is worse than the 0.42 eV of predicting none. AlGaN₂, BN, most compounds and interface energies are unchecked. That comparison came before the search was made to favour stoichiometric faces, and a rerun of most of its cases was still worse than predicting none. The calculated gaps of GaN and AlN are 3.15 and 5.61 eV, against a measured 3.43 (Liu et al., MRS Proceedings) and 6.02 (Physical Review B 82, 075208, 2010). So these values are this method's, and aren't known to be a real contact's.", "properties": {}}, "notes": ["across this face the ordered alloy is a stack of pure planes, and each face is tried with only three of its four endings, so which parent compound's layer the contact meets, and a surplus of up to a plane, needn't be a preference", "on this polar face the barrier is rough, as the potential's slope in the semiconductor's middle is followed in a straight line to the face", "every interface is clean and at 0 K; the search lets the outer 3 to 4 Å of each crystal mix, which for a reactive metal can take up most or all of the contact, as that may be only 11 Å thick", "the search is short and can miss the lowest arrangement, and the barriers have no image lowering or band bending", "the k-mesh is shifted to leave out the zone's centre, so states at a band's very edge aren't sampled; a negative barrier means that the Fermi level lies in the band, and its size is rough", "VASP supplied the band edges' small steps from the k-mesh to the true extrema, and the spin–orbit shift", "the two mixed elements' chemical potentials differ as the energies of formation of AlN and GaN do, or as nearly as the contact allows", "in choosing the cells, any more or less N than a stoichiometric face has was priced at whichever end of the semiconductor's range of chemical potentials favours it least", "AlGaN₂ is an ordered crystal, which stands for the alloy with equal parts", "the search could add or remove outer atoms, so the element that meets the contact needn't be the one that usually ends this face"], "caution": "Some of these results are doubtful; see the notes after them.", "electron_barrier_eV": 1.65, "hole_barrier_eV": 2.54, "hse06_band_gap_eV": 4.18, "interface_energy_J_per_m2": 1.27, "interface_energy_with_no_reservoir_J_per_m2": 2.17, "values_are": "means over the cells", "cells_without_a_result": 0, "barrier_standard_error_eV": 0.16, "barrier_standard_error_is": "from the 0.27 eV by which such a contact's cells usually scatter", "chemical_potentials_against_the_elements_eV": {"Al": -2.6, "Ga": -0.65, "N": -0.65, "V": -0.34, "Ni": -0.17}, "cells": [{"contact_face": "(001)", "contact_strains_percent": [1.2, -4.2], "area_angstrom2": 68.5, "formula": "Al32Ga32N72Ni48V33", "electron_barrier_eV": 1.48, "hole_barrier_eV": 2.71, "interface_energy_J_per_m2": 1.36, "rough_electron_barrier_at_the_opposite_face_eV": 1.44, "k_mesh": [4, 4, 1], "largest_force_eV_per_angstrom": 0.118, "relaxation_settled": true, "thickest_mixed_layer_angstrom": 0.5, "contact_atoms": 81, "contact_atoms_over_3.6_angstrom_from_the_semiconductors": 46, "structure_from_the_learned_potential": {"lattice_angstrom": [[6.291, 5.448, 0.0], [-6.291, 5.448, 0.0], [0.474, 1.288, 34.985]], "species": ["Ni", "Ni", "Ni", "Ni", "Ni", "Ni", "Ni", "Ni", "Ni", "Ni", "Ni", "Ni", "Ni", "Ni", "Ni", "Ni", "V", "V", "V", "V", "V", "V", "N", "N", "V", "V", "N", "N", "N", "V", "N", "N", "N", "V", "Ga", "Ga", "Ga", "Ga", "N", "Ga", "N", "N", "N", "N", "N", "Ga", "N", "N", "Ga", "Ga", "Al", "Al", "Al", "Al", "Al", "Al", "Al", "Al", "N", "N", "N", "N", "N", "N", "N", "N", "Ga", "Ga", "Ga", "Ga", "Ga", "Ga", "Ga", "Ga", "N", "N", "N", "N", "N", "N", "N", "N", "Al", "Al", "Al", "Al", "Al", "Al", "Al", "Al", "N", "N", "N", "N", "N", "N", "N", "N", "Ga", "Ga", "Ga", "Ga", "Ga", "Ga", "Ga", "Ga", "N", "N", "N", "N", "N", "N", "N", "N", "Al", "Al", "Al", "Al", "Al", "Al", "Al", "Al", "N", "N", "N", "N", "N", "N", "N", "N", "Ga", "Ga", "Ga", "Ga", "Ga", "Ga", "Ga", "Ga", "N", "N", "N", "N", "N", "N", "N", "N", "Al", "Al", "Al", "Al", "Al", "Al", "Al", "Al", "N", "N", "N", "N", "N", "N", "N", "N", "V", "V", "V", "V", "V", "V", "V", "Ni", "Ni", "Ni", "Ni", "Ni", "Ni", "Ni", "Ni", "Ni", "Ni", "Ni", "Ni", "Ni", "Ni", "Ni", "Ni", "V", "V", "V", "V", "V", "V", "V", "V", "Ni", "Ni", "Ni", "Ni", "Ni", "Ni", "Ni", "Ni", "Ni", "Ni", "Ni", "Ni", "Ni", "Ni", "Ni", "Ni", "V", "V", "V", "V", "V", "V", "V", "V"], "cartesian_positions_angstrom": [[1.88, 9.335, -13.848], [0.322, 5.253, -13.897], [-2.032, 4.566, -13.783], [-0.49, 8.665, -13.834], [-2.772, 7.886, -13.817], [2.581, 6.004, -13.765], [1.135, 1.803, -13.84], [5.049, 6.705, -13.79], [4.256, 4.746, -12.778], [-1.224, 6.604, -12.524], [-3.634, 5.823, -12.58], [-0.395, 3.244, -12.633], [2.05, 3.742, -12.634], [1.074, 7.493, -12.455], [3.483, 8.02, -12.519], [0.278, 10.685, -12.572], [0.709, 5.203, -11.555], [-2.968, 7.235, -10.856], [-0.941, 8.873, -11.287], [-1.921, 4.577, -11.041], [-0.514, 1.545, -10.963], [3.205, 5.191, -10.797], [-0.282, 3.62, -10.688], [-1.859, 6.168, -9.752], [-4.812, 4.894, -10.629], [2.387, 7.65, -10.465], [-4.952, 6.667, -9.978], [4.263, 6.631, -9.96], [3.482, 3.56, -9.914], [1.401, 3.194, -9.924], [1.545, 5.914, -9.861], [-3.249, 3.876, -9.862], [0.436, 8.787, -9.909], [-0.224, 6.894, -10.234], [4.666, 6.398, -8.024], [-4.757, 6.351, -7.968], [3.289, 3.657, -7.914], [-3.148, 3.663, -7.932], [1.638, 2.741, -7.373], [0.063, 9.048, -7.974], [-0.035, 5.448, -7.237], [6.245, 5.448, -7.367], [-3.227, 5.453, -7.237], [-1.578, 2.74, -7.29], [-1.505, 8.158, -7.26], [-0.026, 3.653, -7.852], [3.17, 5.447, -7.263], [1.609, 8.126, -7.282], [-1.646, 6.328, -7.817], [1.572, 6.281, -7.879], [-3.175, 5.443, -5.348], [-1.554, 8.172, -5.358], [-1.577, 2.719, -5.37], [-0.005, 5.454, -5.335], [1.58, 8.167, -5.372], [-0.018, 0.003, -5.416], [1.591, 2.732, -5.398], [3.157, 5.446, -5.363], [-4.742, 6.371, -4.844], [3.151, 3.623, -4.831], [-3.142, 3.625, -4.814], [-1.588, 6.351, -4.817], [0.008, 9.09, -4.83], [4.722, 6.36, -4.824], [0.008, 3.626, -4.844], [1.576, 6.352, -4.816], [-4.718, 6.356, -2.846], [3.145, 3.632, -2.846], [-3.145, 3.632, -2.846], [-1.573, 6.356, -2.846], [0.0, 9.08, -2.846], [4.718, 6.356, -2.846], [0.0, 3.632, -2.846], [1.573, 6.356, -2.846], [-3.145, 5.448, -2.178], [-1.573, 8.172, -2.178], [-1.573, 2.724, -2.178], [0.0, 5.448, -2.178], [1.573, 8.172, -2.178], [0.0, 0.0, -2.178], [1.573, 2.724, -2.178], [3.145, 5.448, -2.178], [-3.145, 5.448, -0.286], [-1.573, 8.172, -0.286], [-1.573, 2.724, -0.286], [0.0, 5.448, -0.286], [1.573, 8.172, -0.286], [0.0, 0.0, -0.286], [1.573, 2.724, -0.286], [3.145, 5.448, -0.286], [-4.718, 6.356, 0.286], [3.145, 3.632, 0.286], [-3.145, 3.632, 0.286], [-1.573, 6.356, 0.286], [0.0, 9.08, 0.286], [4.718, 6.356, 0.286], [0.0, 3.632, 0.286], [1.573, 6.356, 0.286], [-4.718, 6.356, 2.252], [3.145, 3.632, 2.252], [-3.145, 3.632, 2.252], [-1.573, 6.356, 2.252], [0.0, 9.08, 2.252], [4.718, 6.356, 2.252], [0.0, 3.632, 2.252], [1.573, 6.356, 2.252], [-3.145, 5.448, 2.919], [-1.573, 8.172, 2.919], [-1.573, 2.724, 2.919], [0.0, 5.448, 2.919], [1.573, 8.172, 2.919], [0.0, 0.0, 2.919], [1.573, 2.724, 2.919], [3.145, 5.448, 2.919], [-3.147, 5.447, 4.804], [-1.572, 8.17, 4.801], [-1.573, 2.726, 4.806], [-0.001, 5.448, 4.802], [1.58, 8.175, 4.801], [0.008, -0.001, 4.802], [1.567, 2.721, 4.799], [3.147, 5.455, 4.802], [-4.716, 6.355, 5.411], [3.138, 3.632, 5.362], [-3.144, 3.634, 5.416], [-1.578, 6.351, 5.392], [0.008, 9.077, 5.391], [4.731, 6.357, 5.396], [-0.004, 3.633, 5.402], [1.568, 6.362, 5.391], [3.12, 3.627, 7.287], [-1.592, 6.358, 7.332], [0.029, 9.072, 7.335], [1.568, 6.369, 7.334], [4.751, 6.357, 7.341], [-0.021, 3.649, 7.351], [-4.712, 6.352, 7.364], [-3.146, 3.631, 7.377], [-1.586, 8.196, 7.943], [3.158, 5.44, 7.944], [-0.018, 5.477, 8.026], [1.551, 2.733, 8.022], [0.023, 10.874, 8.06], [-1.573, 2.717, 8.065], [-3.144, 5.451, 8.089], [1.585, 8.161, 8.078], [-1.606, 8.239, 9.779], [3.184, 5.405, 9.778], [-0.023, 5.561, 9.895], [1.522, 2.794, 9.892], [0.045, 10.786, 9.936], [-1.568, 2.708, 9.947], [-3.127, 5.475, 9.978], [1.605, 8.097, 9.984], [4.758, 6.289, 10.44], [3.105, 3.627, 10.488], [1.649, 6.246, 10.481], [-0.046, 3.729, 10.481], [-1.607, 6.513, 10.531], [-0.011, 8.954, 10.522], [-4.729, 6.421, 10.557], [-3.134, 3.634, 10.567], [-2.89, 7.473, 12.128], [2.196, 5.158, 12.218], [4.609, 5.898, 12.311], [-0.231, 4.197, 12.357], [-0.541, 7.971, 12.299], [0.952, 1.142, 12.421], [-2.851, 3.651, 12.497], [-1.589, 5.809, 13.471], [4.002, 3.865, 13.484], [0.037, 10.061, 13.482], [1.558, 3.13, 13.515], [0.709, 6.423, 13.516], [-0.882, 2.375, 13.555], [3.043, 7.117, 13.544], [-3.906, 5.297, 13.578], [1.572, 8.614, 14.686], [-3.128, 7.27, 14.762], [-0.774, 7.919, 14.755], [2.358, 5.117, 14.799], [-0.009, 4.441, 14.851], [-2.362, 3.813, 14.868], [4.706, 5.851, 14.864], [0.77, 1.14, 14.891], [0.804, 6.545, 16.036], [0.007, 9.94, 16.062], [3.946, 3.801, 16.092], [3.121, 7.217, 16.094], [-3.941, 5.19, 16.104], [-0.812, 2.458, 16.155], [-1.566, 5.87, 16.054], [1.582, 3.129, 16.121], [0.001, 4.509, 17.356], [-0.777, 7.89, 17.332], [-3.137, 7.209, 17.347], [2.366, 5.171, 17.354], [1.568, 8.59, 17.332], [4.712, 5.855, 17.368], [-2.368, 3.834, 17.381], [0.777, 1.094, 17.39], [0.802, 6.541, 18.575], [-0.006, 9.938, 18.594], [3.938, 3.792, 18.602], [3.139, 7.246, 18.616], [-3.939, 5.184, 18.613], [-0.794, 2.48, 18.634], [-1.566, 5.854, 18.609], [1.576, 3.127, 18.608], [1.558, 8.604, 19.858], [0.754, 1.088, 19.89], [4.682, 5.868, 19.825], [-2.371, 3.83, 19.902], [-3.134, 7.207, 19.86], [0.032, 4.511, 19.868], [-0.765, 7.878, 19.864], [2.393, 5.161, 19.881]]}, "structure_relaxed_in_r2scan": {"lattice_angstrom": [[6.291, 5.448, 0.0], [-6.291, 5.448, 0.0], [0.242, 1.27, 35.093]], "species": ["Ni", "Ni", "Ni", "Ni", "Ni", "Ni", "Ni", "Ni", "Ni", "Ni", "Ni", "Ni", "Ni", "Ni", "Ni", "Ni", "V", "V", "V", "V", "V", "V", "N", "N", "V", "V", "N", "N", "N", "V", "N", "N", "N", "V", "Ga", "Ga", "Ga", "Ga", "N", "Ga", "N", "N", "N", "N", "N", "Ga", "N", "N", "Ga", "Ga", "Al", "Al", "Al", "Al", "Al", "Al", "Al", "Al", "N", "N", "N", "N", "N", "N", "N", "N", "Ga", "Ga", "Ga", "Ga", "Ga", "Ga", "Ga", "Ga", "N", "N", "N", "N", "N", "N", "N", "N", "Al", "Al", "Al", "Al", "Al", "Al", "Al", "Al", "N", "N", "N", "N", "N", "N", "N", "N", "Ga", "Ga", "Ga", "Ga", "Ga", "Ga", "Ga", "Ga", "N", "N", "N", "N", "N", "N", "N", "N", "Al", "Al", "Al", "Al", "Al", "Al", "Al", "Al", "N", "N", "N", "N", "N", "N", "N", "N", "Ga", "Ga", "Ga", "Ga", "Ga", "Ga", "Ga", "Ga", "N", "N", "N", "N", "N", "N", "N", "N", "Al", "Al", "Al", "Al", "Al", "Al", "Al", "Al", "N", "N", "N", "N", "N", "N", "N", "N", "V", "V", "V", "V", "V", "V", "V", "Ni", "Ni", "Ni", "Ni", "Ni", "Ni", "Ni", "Ni", "Ni", "Ni", "Ni", "Ni", "Ni", "Ni", "Ni", "Ni", "V", "V", "V", "V", "V", "V", "V", "V", "Ni", "Ni", "Ni", "Ni", "Ni", "Ni", "Ni", "Ni", "Ni", "Ni", "Ni", "Ni", "Ni", "Ni", "Ni", "Ni", "V", "V", "V", "V", "V", "V", "V", "V"], "cartesian_positions_angstrom": [[2.129, 9.406, -13.902], [0.562, 5.275, -13.946], [-1.838, 4.649, -13.827], [-0.247, 8.742, -14.018], [-2.579, 8.009, -13.9], [2.867, 6.0, -13.86], [1.308, 1.941, -13.914], [5.237, 6.705, -13.869], [4.437, 4.683, -12.615], [-0.968, 6.687, -12.705], [-3.434, 6.038, -12.592], [-0.28, 3.266, -12.582], [2.162, 3.808, -12.656], [1.327, 7.436, -12.621], [3.679, 8.047, -12.611], [0.548, 10.792, -12.774], [0.837, 5.333, -11.554], [-2.536, 7.797, -11.202], [-0.234, 8.917, -11.65], [-1.836, 4.932, -11.035], [-0.788, 1.216, -11.294], [3.09, 5.057, -10.624], [-0.295, 3.924, -10.752], [-1.767, 6.52, -9.875], [-4.704, 5.026, -10.625], [2.781, 7.733, -10.562], [-5.369, 6.524, -9.868], [4.242, 6.572, -9.924], [2.985, 3.453, -9.783], [1.176, 2.865, -10.418], [1.63, 6.222, -9.899], [-3.126, 3.98, -9.902], [0.502, 8.972, -9.872], [-0.047, 7.146, -10.204], [4.663, 6.39, -8.001], [-4.811, 6.384, -7.924], [3.159, 3.595, -7.858], [-3.121, 3.672, -7.952], [1.601, 2.7, -7.19], [0.059, 9.088, -7.951], [-0.045, 5.423, -7.314], [6.216, 5.445, -7.295], [-3.217, 5.476, -7.279], [-1.544, 2.752, -7.32], [-1.522, 8.177, -7.277], [0.074, 3.598, -8.065], [3.14, 5.429, -7.262], [1.62, 8.153, -7.274], [-1.642, 6.358, -7.924], [1.565, 6.31, -7.9], [-3.17, 5.453, -5.379], [-1.558, 8.169, -5.379], [-1.563, 2.732, -5.412], [-0.016, 5.433, -5.402], [1.585, 8.166, -5.383], [-0.027, -0.003, -5.389], [1.57, 2.718, -5.337], [3.144, 5.446, -5.372], [-4.74, 6.344, -4.795], [3.158, 3.629, -4.797], [-3.138, 3.634, -4.814], [-1.582, 6.351, -4.816], [0.01, 9.079, -4.809], [4.709, 6.367, -4.81], [-0.003, 3.633, -4.799], [1.561, 6.347, -4.815], [-4.718, 6.356, -2.846], [3.145, 3.632, -2.846], [-3.145, 3.632, -2.846], [-1.573, 6.356, -2.846], [0.0, 9.08, -2.846], [4.718, 6.356, -2.846], [0.0, 3.632, -2.846], [1.573, 6.356, -2.846], [-3.145, 5.448, -2.178], [-1.573, 8.172, -2.178], [-1.573, 2.724, -2.178], [0.0, 5.448, -2.178], [1.573, 8.172, -2.178], [0.0, 0.0, -2.178], [1.573, 2.724, -2.178], [3.145, 5.448, -2.178], [-3.145, 5.448, -0.286], [-1.573, 8.172, -0.286], [-1.573, 2.724, -0.286], [0.0, 5.448, -0.286], [1.573, 8.172, -0.286], [0.0, 0.0, -0.286], [1.573, 2.724, -0.286], [3.145, 5.448, -0.286], [-4.718, 6.356, 0.286], [3.145, 3.632, 0.286], [-3.145, 3.632, 0.286], [-1.573, 6.356, 0.286], [0.0, 9.08, 0.286], [4.718, 6.356, 0.286], [0.0, 3.632, 0.286], [1.573, 6.356, 0.286], [-4.718, 6.356, 2.252], [3.145, 3.632, 2.252], [-3.145, 3.632, 2.252], [-1.573, 6.356, 2.252], [0.0, 9.08, 2.252], [4.718, 6.356, 2.252], [0.0, 3.632, 2.252], [1.573, 6.356, 2.252], [-3.145, 5.448, 2.919], [-1.573, 8.172, 2.919], [-1.573, 2.724, 2.919], [0.0, 5.448, 2.919], [1.573, 8.172, 2.919], [0.0, 0.0, 2.919], [1.573, 2.724, 2.919], [3.145, 5.448, 2.919], [-3.148, 5.44, 4.816], [-1.57, 8.166, 4.813], [-1.572, 2.722, 4.817], [-0.001, 5.445, 4.812], [1.58, 8.169, 4.811], [0.007, -0.004, 4.812], [1.565, 2.717, 4.81], [3.149, 5.448, 4.813], [-4.716, 6.351, 5.401], [3.138, 3.625, 5.355], [-3.143, 3.626, 5.407], [-1.578, 6.346, 5.38], [0.011, 9.076, 5.381], [4.731, 6.353, 5.389], [-0.004, 3.631, 5.393], [1.573, 6.355, 5.382], [3.124, 3.614, 7.298], [-1.591, 6.342, 7.341], [0.035, 9.064, 7.342], [1.574, 6.356, 7.343], [4.756, 6.347, 7.354], [-0.018, 3.64, 7.36], [-4.716, 6.347, 7.373], [-3.145, 3.618, 7.385], [-1.578, 8.181, 7.916], [3.164, 5.428, 7.931], [-0.009, 5.466, 8.004], [1.553, 2.728, 8.009], [0.024, 10.862, 8.046], [-1.568, 2.708, 8.047], [-3.151, 5.437, 8.054], [1.587, 8.147, 8.059], [-1.58, 8.194, 9.772], [3.197, 5.375, 9.782], [-0.031, 5.555, 9.901], [1.516, 2.792, 9.907], [0.053, 10.782, 9.957], [-1.564, 2.704, 9.958], [-3.141, 5.464, 9.973], [1.607, 8.076, 9.991], [4.757, 6.284, 10.414], [3.133, 3.588, 10.443], [1.66, 6.227, 10.457], [-0.052, 3.735, 10.476], [-1.623, 6.466, 10.456], [-0.001, 8.946, 10.492], [-4.735, 6.417, 10.528], [-3.143, 3.622, 10.539], [-2.876, 7.585, 12.074], [2.187, 5.265, 12.218], [4.614, 5.965, 12.29], [-0.311, 4.177, 12.36], [-0.497, 8.202, 12.346], [1.036, 1.17, 12.418], [-2.868, 3.648, 12.461], [-1.586, 5.936, 13.464], [3.976, 3.938, 13.512], [0.039, 10.141, 13.528], [1.543, 3.216, 13.504], [0.687, 6.474, 13.533], [-0.855, 2.375, 13.566], [3.023, 7.135, 13.561], [-3.892, 5.314, 13.606], [1.554, 8.64, 14.706], [-3.145, 7.328, 14.748], [-0.792, 7.982, 14.783], [2.331, 5.184, 14.823], [-0.024, 4.503, 14.832], [-2.355, 3.848, 14.83], [4.684, 5.897, 14.879], [0.776, 1.179, 14.886], [0.782, 6.589, 16.058], [-0.004, 9.995, 16.083], [3.921, 3.857, 16.113], [3.125, 7.278, 16.104], [-3.946, 5.22, 16.104], [-0.808, 2.495, 16.158], [-1.598, 5.921, 16.043], [1.557, 3.182, 16.127], [-0.019, 4.571, 17.378], [-0.797, 7.926, 17.351], [-3.155, 7.258, 17.369], [2.349, 5.226, 17.365], [1.56, 8.624, 17.355], [4.7, 5.904, 17.403], [-2.378, 3.88, 17.379], [0.774, 1.138, 17.392], [0.786, 6.584, 18.604], [-0.014, 9.973, 18.585], [3.929, 3.846, 18.624], [3.134, 7.278, 18.632], [-3.95, 5.221, 18.637], [-0.806, 2.528, 18.637], [-1.593, 5.904, 18.637], [1.56, 3.196, 18.617], [1.568, 8.627, 19.89], [0.766, 1.16, 19.855], [4.706, 5.92, 19.893], [-2.381, 3.864, 19.921], [-3.166, 7.268, 19.934], [-0.023, 4.558, 19.923], [-0.786, 7.918, 19.877], [2.378, 5.214, 19.888]]}}, {"contact_face": "(101)", "contact_strains_percent": [-2.6, -6.0], "area_angstrom2": 51.4, "formula": "Al30Ga24N60Ni41V26", "electron_barrier_eV": 1.84, "hole_barrier_eV": 2.34, "interface_energy_J_per_m2": 1.12, "rough_electron_barrier_at_the_opposite_face_eV": 1.27, "k_mesh": [4, 4, 1], "largest_force_eV_per_angstrom": 0.095, "relaxation_settled": true, "thickest_mixed_layer_angstrom": 0.0, "contact_atoms": 67, "contact_atoms_over_3.6_angstrom_from_the_semiconductors": 44, "structure_from_the_learned_potential": {"lattice_angstrom": [[-3.145, 5.448, 0.0], [-6.291, -5.448, 0.0], [-1.494, 1.797, 38.8]], "species": ["V", "V", "V", "V", "Ni", "Ni", "Ni", "Ni", "Ni", "Ni", "Ni", "Ni", "V", "V", "V", "V", "V", "V", "N", "N", "N", "N", "N", "N", "Al", "Al", "Al", "Al", "Al", "Al", "N", "N", "N", "N", "N", "N", "Ga", "Ga", "Ga", "Ga", "Ga", "Ga", "N", "N", "N", "N", "N", "N", "Al", "Al", "Al", "Al", "Al", "Al", "N", "N", "N", "N", "N", "N", "Ga", "Ga", "Ga", "Ga", "Ga", "Ga", "N", "N", "N", "N", "N", "N", "Al", "Al", "Al", "Al", "Al", "Al", "N", "N", "N", "N", "N", "N", "Ga", "Ga", "Ga", "Ga", "Ga", "Ga", "N", "N", "N", "N", "N", "N", "Al", "Al", "Al", "Al", "Al", "Al", "N", "N", "N", "N", "N", "N", "Ga", "Ga", "Ga", "Ga", "Ga", "Ga", "N", "N", "N", "N", "N", "N", "Al", "Al", "Al", "Al", "Al", "Al", "N", "N", "N", "N", "N", "N", "Ni", "V", "V", "V", "V", "Ni", "Ni", "Ni", "Ni", "Ni", "Ni", "Ni", "Ni", "V", "V", "V", "V", "Ni", "Ni", "Ni", "Ni", "Ni", "Ni", "Ni", "Ni", "V", "V", "V", "V", "Ni", "Ni", "Ni", "Ni", "Ni", "Ni", "Ni", "Ni", "V", "V", "V", "V", "Ni", "Ni", "Ni", "Ni", "Ni", "Ni", "Ni", "Ni"], "cartesian_positions_angstrom": [[-4.977, -2.594, -16.369], [-1.766, 0.16, -16.298], [-8.257, -1.534, -16.123], [-4.978, 1.136, -16.12], [-7.39, 0.635, -15.643], [-4.346, 3.559, -15.342], [-6.884, -3.264, -15.234], [-3.574, -0.688, -15.16], [-2.935, 1.736, -14.922], [-5.936, -1.012, -14.93], [-6.359, 2.481, -14.846], [-9.361, -0.04, -14.532], [-4.72, 0.858, -13.353], [-7.666, 0.989, -13.212], [-3.189, 3.468, -13.119], [-1.688, 0.945, -13.112], [-3.144, -1.818, -12.956], [-6.272, -1.849, -12.95], [-9.414, -0.01, -12.55], [-6.317, -0.011, -12.361], [-4.716, 2.719, -12.338], [-3.168, 0.01, -12.347], [-1.581, 2.714, -12.342], [-4.721, -2.731, -12.317], [-9.426, -0.004, -10.561], [-6.286, 0.009, -10.446], [-3.153, 0.004, -10.441], [-4.712, 2.712, -10.432], [-1.572, 2.721, -10.429], [-4.719, -2.735, -10.405], [-1.554, 0.894, -9.934], [-3.143, 3.646, -9.926], [-6.291, -1.812, -9.899], [-7.877, 0.891, -9.915], [-3.144, -1.82, -9.897], [-4.719, 0.905, -9.881], [-1.563, 0.899, -7.928], [-3.145, 3.642, -7.925], [-7.872, 0.897, -7.92], [-4.718, 0.907, -7.903], [-3.142, -1.816, -7.902], [-6.292, -1.814, -7.902], [-1.577, 2.718, -7.295], [-4.718, -2.731, -7.288], [-3.14, 0.002, -7.284], [-6.294, 0.002, -7.279], [-4.712, 2.726, -7.283], [-0.001, -0.002, -7.275], [-6.291, 0.0, -5.369], [-4.715, 2.724, -5.371], [-4.717, -2.727, -5.373], [-3.142, 0.001, -5.372], [-7.864, -2.726, -5.377], [0.001, -0.001, -5.368], [-7.864, 0.907, -4.817], [-3.146, -1.817, -4.822], [-6.291, -1.818, -4.823], [-4.717, 0.906, -4.821], [-3.144, 3.63, -4.819], [-1.572, 0.908, -4.818], [-7.864, 0.908, -2.846], [-3.145, -1.816, -2.846], [-6.291, -1.816, -2.846], [-4.718, 0.908, -2.846], [-3.145, 3.632, -2.846], [-1.573, 0.908, -2.846], [-6.291, 0.0, -2.178], [-4.718, 2.724, -2.178], [-4.718, -2.724, -2.178], [-3.145, 0.0, -2.178], [-7.864, -2.724, -2.178], [0.0, 0.0, -2.178], [-6.291, 0.0, -0.286], [-4.718, 2.724, -0.286], [-4.718, -2.724, -0.286], [-3.145, 0.0, -0.286], [-7.864, -2.724, -0.286], [0.0, 0.0, -0.286], [-7.864, 0.908, 0.286], [-3.145, -1.816, 0.286], [-6.291, -1.816, 0.286], [-4.718, 0.908, 0.286], [-3.145, 3.632, 0.286], [-1.573, 0.908, 0.286], [-7.864, 0.908, 2.252], [-3.145, -1.816, 2.252], [-6.291, -1.816, 2.252], [-4.718, 0.908, 2.252], [-3.145, 3.632, 2.252], [-1.573, 0.908, 2.252], [-6.291, 0.0, 2.919], [-4.718, 2.724, 2.919], [-4.718, -2.724, 2.919], [-3.145, 0.0, 2.919], [-7.864, -2.724, 2.919], [0.0, 0.0, 2.919], [-6.292, -0.003, 4.799], [-4.717, 2.728, 4.806], [-4.715, -2.724, 4.812], [-3.146, 0.002, 4.807], [-7.86, -2.723, 4.8], [0.002, -0.002, 4.803], [-7.863, 0.9, 5.391], [-3.142, -1.813, 5.397], [-6.294, -1.816, 5.399], [-4.727, 0.91, 5.384], [-3.137, 3.631, 5.4], [-1.57, 0.911, 5.392], [-4.741, 0.924, 7.327], [-1.575, 0.917, 7.337], [-7.863, 0.888, 7.337], [-3.123, 3.63, 7.351], [-6.292, -1.818, 7.352], [-3.14, -1.806, 7.354], [-4.725, -2.745, 7.979], [-3.168, 0.036, 7.986], [-4.692, 2.733, 8.013], [-0.012, 0.002, 8.038], [-6.289, -0.007, 8.063], [-7.85, -2.734, 8.078], [-4.675, -2.783, 9.841], [-3.227, 0.026, 9.848], [-4.681, 2.799, 9.89], [-0.015, 0.025, 9.91], [-6.312, -0.004, 9.956], [-7.833, -2.782, 9.969], [-3.149, -1.783, 10.22], [-7.884, 0.88, 10.511], [-3.061, 3.668, 10.525], [-6.24, -1.854, 10.526], [-4.759, 0.997, 10.549], [-1.647, 0.833, 10.555], [-3.303, -1.941, 12.046], [-5.726, -2.155, 12.35], [-2.53, 4.098, 12.349], [-5.262, 1.422, 12.401], [-2.084, 0.376, 12.431], [-7.692, 1.164, 12.496], [-7.623, -3.103, 13.382], [-4.499, 3.643, 13.391], [-4.543, -0.471, 13.47], [-6.908, -0.851, 13.947], [-0.22, 0.275, 13.978], [-3.502, 1.602, 14.084], [-3.578, -2.574, 14.239], [-2.563, -0.428, 14.983], [-5.738, -3.076, 14.93], [-5.768, 0.93, 15.026], [-2.612, 3.661, 15.038], [-1.6, 1.624, 15.781], [-4.795, -1.08, 15.85], [-4.798, 2.978, 15.835], [-7.988, 0.31, 15.851], [-6.976, -1.717, 16.636], [-3.801, 0.988, 16.65], [-0.693, -0.388, 16.668], [-3.839, -3.098, 16.672], [-2.875, -1.036, 17.454], [-6.022, -3.738, 17.454], [-6.027, 0.328, 17.491], [-2.87, 3.04, 17.49], [-1.898, 1.038, 18.285], [-5.055, -1.684, 18.296], [-5.084, 2.372, 18.324], [-8.245, -0.338, 18.326], [-7.227, -2.344, 19.157], [-4.06, 0.364, 19.159], [-4.138, 4.467, 19.14], [-7.274, 1.745, 19.121], [-3.159, -1.693, 20.004], [-6.311, -4.389, 20.004], [-6.284, -0.26, 19.915], [-3.151, 2.465, 19.928], [-2.189, 0.464, 20.786], [-5.337, -2.271, 20.756], [-5.302, 1.712, 20.882], [-8.504, -0.974, 20.865], [-7.479, -2.974, 21.65], [-4.269, -0.311, 21.662], [-4.461, 3.869, 21.534], [-7.569, 1.138, 21.496]]}, "structure_relaxed_in_r2scan": {"lattice_angstrom": [[-3.145, 5.448, 0.0], [-6.291, -5.448, 0.0], [-1.83, 1.759, 38.896]], "species": ["V", "V", "V", "V", "Ni", "Ni", "Ni", "Ni", "Ni", "Ni", "Ni", "Ni", "V", "V", "V", "V", "V", "V", "N", "N", "N", "N", "N", "N", "Al", "Al", "Al", "Al", "Al", "Al", "N", "N", "N", "N", "N", "N", "Ga", "Ga", "Ga", "Ga", "Ga", "Ga", "N", "N", "N", "N", "N", "N", "Al", "Al", "Al", "Al", "Al", "Al", "N", "N", "N", "N", "N", "N", "Ga", "Ga", "Ga", "Ga", "Ga", "Ga", "N", "N", "N", "N", "N", "N", "Al", "Al", "Al", "Al", "Al", "Al", "N", "N", "N", "N", "N", "N", "Ga", "Ga", "Ga", "Ga", "Ga", "Ga", "N", "N", "N", "N", "N", "N", "Al", "Al", "Al", "Al", "Al", "Al", "N", "N", "N", "N", "N", "N", "Ga", "Ga", "Ga", "Ga", "Ga", "Ga", "N", "N", "N", "N", "N", "N", "Al", "Al", "Al", "Al", "Al", "Al", "N", "N", "N", "N", "N", "N", "Ni", "V", "V", "V", "V", "Ni", "Ni", "Ni", "Ni", "Ni", "Ni", "Ni", "Ni", "V", "V", "V", "V", "Ni", "Ni", "Ni", "Ni", "Ni", "Ni", "Ni", "Ni", "V", "V", "V", "V", "Ni", "Ni", "Ni", "Ni", "Ni", "Ni", "Ni", "Ni", "V", "V", "V", "V", "Ni", "Ni", "Ni", "Ni", "Ni", "Ni", "Ni", "Ni"], "cartesian_positions_angstrom": [[-4.716, -2.598, -16.466], [-1.417, 0.153, -16.294], [-7.952, -1.503, -16.062], [-4.731, 1.213, -16.116], [-7.111, 0.65, -15.607], [-4.018, 3.542, -15.396], [-6.586, -3.308, -15.321], [-3.304, -0.58, -15.229], [-2.651, 1.75, -14.939], [-5.632, -1.04, -14.976], [-6.143, 2.631, -14.922], [-9.111, -0.037, -14.424], [-4.753, 0.886, -13.495], [-7.443, 1.128, -13.329], [-3.203, 3.456, -13.108], [-1.702, 0.915, -13.104], [-3.2, -1.788, -12.999], [-6.292, -1.802, -13.061], [-9.562, -0.094, -12.504], [-6.336, -0.034, -12.348], [-4.776, 2.774, -12.35], [-3.196, 0.04, -12.349], [-1.61, 2.687, -12.336], [-4.77, -2.679, -12.331], [-9.465, -0.016, -10.578], [-6.324, -0.002, -10.472], [-3.19, 0.006, -10.466], [-4.754, 2.716, -10.465], [-1.605, 2.71, -10.442], [-4.763, -2.732, -10.438], [-1.592, 0.887, -9.911], [-3.178, 3.632, -9.912], [-6.329, -1.819, -9.882], [-7.912, 0.893, -9.919], [-3.186, -1.82, -9.892], [-4.758, 0.908, -9.885], [-1.586, 0.895, -7.946], [-3.169, 3.635, -7.946], [-7.896, 0.897, -7.95], [-4.743, 0.907, -7.93], [-3.169, -1.819, -7.93], [-6.316, -1.818, -7.924], [-1.6, 2.715, -7.28], [-4.742, -2.734, -7.277], [-3.166, -0.002, -7.276], [-6.318, 0.0, -7.274], [-4.738, 2.725, -7.275], [-0.021, -0.006, -7.269], [-6.307, -0.001, -5.38], [-4.731, 2.723, -5.381], [-4.732, -2.729, -5.381], [-3.158, -0.002, -5.381], [-7.879, -2.729, -5.384], [-0.013, -0.003, -5.378], [-7.877, 0.905, -4.805], [-3.159, -1.819, -4.809], [-6.305, -1.819, -4.81], [-4.731, 0.906, -4.808], [-3.158, 3.629, -4.806], [-1.585, 0.905, -4.807], [-7.864, 0.908, -2.846], [-3.145, -1.816, -2.846], [-6.291, -1.816, -2.846], [-4.718, 0.908, -2.846], [-3.145, 3.632, -2.846], [-1.573, 0.908, -2.846], [-6.291, 0.0, -2.178], [-4.718, 2.724, -2.178], [-4.718, -2.724, -2.178], [-3.145, 0.0, -2.178], [-7.864, -2.724, -2.178], [0.0, 0.0, -2.178], [-6.291, 0.0, -0.286], [-4.718, 2.724, -0.286], [-4.718, -2.724, -0.286], [-3.145, 0.0, -0.286], [-7.864, -2.724, -0.286], [0.0, 0.0, -0.286], [-7.864, 0.908, 0.286], [-3.145, -1.816, 0.286], [-6.291, -1.816, 0.286], [-4.718, 0.908, 0.286], [-3.145, 3.632, 0.286], [-1.573, 0.908, 0.286], [-7.864, 0.908, 2.252], [-3.145, -1.816, 2.252], [-6.291, -1.816, 2.252], [-4.718, 0.908, 2.252], [-3.145, 3.632, 2.252], [-1.573, 0.908, 2.252], [-6.291, 0.0, 2.919], [-4.718, 2.724, 2.919], [-4.718, -2.724, 2.919], [-3.145, 0.0, 2.919], [-7.864, -2.724, 2.919], [0.0, 0.0, 2.919], [-6.291, 0.001, 4.81], [-4.716, 2.734, 4.818], [-4.713, -2.721, 4.825], [-3.146, 0.006, 4.819], [-7.858, -2.72, 4.812], [0.003, 0.002, 4.815], [-7.861, 0.903, 5.382], [-3.14, -1.807, 5.388], [-6.292, -1.812, 5.386], [-4.726, 0.916, 5.374], [-3.135, 3.635, 5.39], [-1.568, 0.915, 5.384], [-4.735, 0.936, 7.333], [-1.569, 0.924, 7.348], [-7.859, 0.893, 7.347], [-3.116, 3.637, 7.358], [-6.284, -1.811, 7.354], [-3.132, -1.793, 7.367], [-4.715, -2.736, 7.95], [-3.164, 0.049, 7.972], [-4.686, 2.745, 7.997], [-0.007, 0.006, 8.021], [-6.28, -0.001, 8.033], [-7.842, -2.724, 8.056], [-4.657, -2.774, 9.832], [-3.231, 0.038, 9.859], [-4.682, 2.816, 9.902], [0.007, 0.032, 9.923], [-6.308, 0.007, 9.951], [-7.82, -2.766, 9.973], [-3.149, -1.769, 10.2], [-7.869, 0.902, 10.452], [-3.057, 3.673, 10.517], [-6.218, -1.845, 10.491], [-4.767, 1.014, 10.53], [-1.633, 0.848, 10.52], [-3.291, -1.839, 12.052], [-5.746, -2.142, 12.322], [-2.606, 3.97, 12.389], [-5.268, 1.403, 12.396], [-2.004, 0.389, 12.393], [-7.714, 1.166, 12.452], [-7.581, -3.141, 13.409], [-4.536, 3.6, 13.431], [-4.631, -0.494, 13.507], [-6.994, -0.87, 13.948], [-0.196, 0.218, 13.958], [-3.482, 1.558, 14.012], [-3.599, -2.629, 14.196], [-2.58, -0.453, 14.955], [-5.703, -3.112, 14.914], [-5.808, 0.881, 15.093], [-2.649, 3.594, 15.122], [-1.558, 1.568, 15.768], [-4.739, -1.125, 15.866], [-4.859, 2.932, 15.843], [-8.06, 0.283, 15.872], [-6.935, -1.747, 16.615], [-3.767, 0.961, 16.654], [-0.755, -0.431, 16.713], [-3.874, -3.143, 16.706], [-2.877, -1.085, 17.528], [-6.054, -3.77, 17.514], [-6.037, 0.288, 17.535], [-2.872, 3.006, 17.518], [-1.882, 1.002, 18.348], [-5.035, -1.716, 18.327], [-5.12, 2.326, 18.385], [-8.288, -0.366, 18.368], [-7.199, -2.367, 19.19], [-4.029, 0.323, 19.209], [-4.174, 4.431, 19.208], [-7.326, 1.728, 19.181], [-3.169, -1.73, 20.128], [-6.331, -4.415, 20.123], [-6.274, -0.256, 19.91], [-3.138, 2.448, 19.952], [-2.203, 0.436, 20.871], [-5.36, -2.28, 20.831], [-5.295, 1.698, 20.959], [-8.522, -0.976, 20.908], [-7.498, -2.99, 21.702], [-4.292, -0.313, 21.734], [-4.43, 3.845, 21.608], [-7.55, 1.137, 21.561]]}}, {"contact_face": "(101)", "contact_strains_percent": [-2.6, -6.0], "area_angstrom2": 51.4, "formula": "Al24Ga24N54Ni41V25", "electron_barrier_eV": 1.63, "hole_barrier_eV": 2.56, "interface_energy_J_per_m2": 1.32, "rough_electron_barrier_at_the_opposite_face_eV": 1.14, "k_mesh": [4, 4, 1], "largest_force_eV_per_angstrom": 0.062, "relaxation_settled": true, "thickest_mixed_layer_angstrom": 0.0, "contact_atoms": 66, "contact_atoms_over_3.6_angstrom_from_the_semiconductors": 44, "structure_from_the_learned_potential": {"lattice_angstrom": [[-3.145, 5.448, 0.0], [-6.291, -5.448, 0.0], [3.998, 0.714, 36.021]], "species": ["V", "V", "V", "V", "Ni", "Ni", "Ni", "Ni", "Ni", "Ni", "Ni", "Ni", "V", "V", "V", "N", "V", "N", "N", "N", "N", "N", "V", "Ga", "Ga", "Ga", "Ga", "N", "N", "N", "Ga", "N", "N", "N", "Ga", "Al", "Al", "Al", "Al", "Al", "Al", "N", "N", "N", "N", "N", "N", "Ga", "Ga", "Ga", "Ga", "Ga", "Ga", "N", "N", "N", "N", "N", "N", "Al", "Al", "Al", "Al", "Al", "Al", "N", "N", "N", "N", "N", "N", "Ga", "Ga", "Ga", "Ga", "Ga", "Ga", "N", "N", "N", "N", "N", "N", "Al", "Al", "Al", "Al", "Al", "Al", "N", "N", "N", "N", "N", "N", "Ga", "Ga", "Ga", "Ga", "Ga", "Ga", "N", "N", "N", "N", "N", "N", "Al", "Al", "Al", "Al", "Al", "Al", "N", "N", "N", "N", "N", "N", "Ni", "V", "V", "V", "V", "Ni", "Ni", "Ni", "Ni", "Ni", "Ni", "Ni", "Ni", "V", "V", "V", "V", "Ni", "Ni", "Ni", "Ni", "Ni", "Ni", "Ni", "Ni", "V", "V", "V", "V", "Ni", "Ni", "Ni", "Ni", "Ni", "Ni", "Ni", "Ni", "V", "V", "V", "V", "Ni", "Ni", "Ni", "Ni", "Ni", "Ni", "Ni", "Ni"], "cartesian_positions_angstrom": [[-6.926, -0.677, -13.544], [-6.746, -4.773, -13.514], [-3.757, 2.006, -13.559], [-3.644, -1.885, -13.22], [-7.894, -2.768, -12.785], [-4.467, 3.987, -12.762], [-4.867, 0.133, -12.636], [-7.684, 1.328, -12.48], [-2.464, 0.478, -12.277], [-5.759, -2.006, -11.95], [-5.649, 2.278, -11.444], [-8.74, -0.809, -11.494], [-6.735, -3.952, -10.956], [-6.233, -0.116, -10.625], [-3.35, 1.885, -10.638], [-7.99, 0.708, -10.656], [-1.687, -0.952, -10.45], [-6.13, -2.045, -9.992], [-1.849, 0.885, -9.821], [-3.055, -1.937, -9.853], [-4.86, 0.964, -9.955], [-3.253, 3.63, -9.93], [-4.532, -3.04, -9.898], [-4.738, 0.922, -7.97], [-6.32, -1.828, -7.967], [-1.602, 0.922, -7.896], [-3.142, 3.635, -7.959], [-4.706, -2.699, -7.344], [-6.285, -0.029, -7.292], [-7.865, -2.706, -7.294], [-3.076, -1.783, -7.857], [-3.177, 0.02, -7.264], [-0.016, -0.002, -7.288], [-4.689, 2.713, -7.255], [-7.866, 0.867, -7.878], [-6.282, -0.01, -5.37], [-4.707, 2.718, -5.359], [-4.714, -2.722, -5.386], [-3.156, 0.007, -5.363], [-7.862, -2.717, -5.375], [-0.006, -0.004, -5.368], [-7.861, 0.908, -4.844], [-3.146, -1.818, -4.833], [-6.284, -1.824, -4.83], [-4.726, 0.905, -4.812], [-3.14, 3.633, -4.817], [-1.576, 0.912, -4.829], [-7.864, 0.908, -2.846], [-3.145, -1.816, -2.846], [-6.291, -1.816, -2.846], [-4.718, 0.908, -2.846], [-3.145, 3.632, -2.846], [-1.573, 0.908, -2.846], [-6.291, 0.0, -2.178], [-4.718, 2.724, -2.178], [-4.718, -2.724, -2.178], [-3.145, 0.0, -2.178], [-7.864, -2.724, -2.178], [0.0, 0.0, -2.178], [-6.291, 0.0, -0.286], [-4.718, 2.724, -0.286], [-4.718, -2.724, -0.286], [-3.145, 0.0, -0.286], [-7.864, -2.724, -0.286], [0.0, 0.0, -0.286], [-7.864, 0.908, 0.286], [-3.145, -1.816, 0.286], [-6.291, -1.816, 0.286], [-4.718, 0.908, 0.286], [-3.145, 3.632, 0.286], [-1.573, 0.908, 0.286], [-7.864, 0.908, 2.252], [-3.145, -1.816, 2.252], [-6.291, -1.816, 2.252], [-4.718, 0.908, 2.252], [-3.145, 3.632, 2.252], [-1.573, 0.908, 2.252], [-6.291, 0.0, 2.919], [-4.718, 2.724, 2.919], [-4.718, -2.724, 2.919], [-3.145, 0.0, 2.919], [-7.864, -2.724, 2.919], [0.0, 0.0, 2.919], [-6.287, 0.002, 4.8], [-4.716, 2.725, 4.81], [-4.719, -2.72, 4.804], [-3.145, 0.002, 4.799], [-7.865, -2.724, 4.806], [0.004, -0.005, 4.809], [-7.856, 0.91, 5.387], [-3.15, -1.81, 5.39], [-6.294, -1.81, 5.395], [-4.716, 0.904, 5.399], [-3.144, 3.626, 5.402], [-1.574, 0.904, 5.386], [-1.567, 0.896, 7.331], [-3.162, -1.802, 7.335], [-7.845, 0.914, 7.331], [-6.306, -1.801, 7.344], [-4.714, 0.908, 7.348], [-3.141, 3.618, 7.363], [-9.418, 0.01, 7.98], [-4.752, 2.725, 8.004], [-4.738, -2.715, 8.008], [-7.844, -2.753, 8.025], [-3.143, 0.004, 8.065], [-6.277, 0.012, 8.07], [-9.358, -0.019, 9.847], [-4.792, -2.734, 9.862], [-4.755, 2.766, 9.874], [-1.581, 2.663, 9.912], [-3.139, -0.015, 9.952], [-6.26, 0.08, 9.964], [-3.146, 3.606, 10.234], [-7.85, 0.946, 10.496], [-3.241, -1.841, 10.507], [-1.519, 0.822, 10.543], [-6.328, -1.78, 10.53], [-4.648, 0.992, 10.58], [-2.976, 3.794, 12.059], [-6.854, -1.456, 12.349], [-3.691, -2.23, 12.36], [-1.034, 0.419, 12.403], [-4.154, 1.469, 12.436], [-8.032, 0.679, 12.484], [-4.943, -0.495, 13.388], [-4.909, 3.654, 13.412], [-1.729, 2.322, 13.48], [-5.638, -2.754, 13.942], [-6.049, 1.574, 13.987], [-2.773, 0.244, 14.093], [-2.697, 4.427, 14.251], [-0.507, 0.922, 15.038], [-3.663, -1.819, 15.051], [-6.827, -0.534, 14.926], [-3.71, 2.271, 15.005], [-1.477, -1.131, 15.849], [-4.573, -3.918, 15.855], [-7.78, -2.52, 15.865], [-4.676, 0.22, 15.792], [-5.577, 2.233, 16.687], [-8.731, -0.501, 16.685], [-2.477, 0.86, 16.661], [-5.593, -1.894, 16.628], [-6.544, -3.928, 17.504], [-3.408, -1.201, 17.504], [-6.544, 0.124, 17.451], [-3.4, 2.885, 17.487], [-1.206, -0.527, 18.334], [-4.323, -3.28, 18.314], [-7.513, -1.916, 18.315], [-4.374, 0.808, 18.298], [-5.285, 2.833, 19.179], [-8.456, 0.097, 19.126], [-2.21, 1.488, 19.175], [-5.332, -1.279, 19.134], [-6.284, -3.341, 19.95], [-3.12, -0.62, 19.952], [-6.268, 0.753, 19.97], [-3.137, 3.548, 20.044], [-0.984, 0.122, 20.878], [-4.037, -2.68, 20.802], [-7.228, -1.325, 20.787], [-4.091, 1.413, 20.779], [-4.95, 3.449, 21.73], [-8.188, 0.68, 21.506], [-2.029, 2.196, 21.711], [-5.037, -0.662, 21.576]]}, "structure_relaxed_in_r2scan": {"lattice_angstrom": [[-3.145, 5.448, 0.0], [-6.291, -5.448, 0.0], [3.904, 0.721, 36.113]], "species": ["V", "V", "V", "V", "Ni", "Ni", "Ni", "Ni", "Ni", "Ni", "Ni", "Ni", "V", "V", "V", "N", "V", "N", "N", "N", "N", "N", "V", "Ga", "Ga", "Ga", "Ga", "N", "N", "N", "Ga", "N", "N", "N", "Ga", "Al", "Al", "Al", "Al", "Al", "Al", "N", "N", "N", "N", "N", "N", "Ga", "Ga", "Ga", "Ga", "Ga", "Ga", "N", "N", "N", "N", "N", "N", "Al", "Al", "Al", "Al", "Al", "Al", "N", "N", "N", "N", "N", "N", "Ga", "Ga", "Ga", "Ga", "Ga", "Ga", "N", "N", "N", "N", "N", "N", "Al", "Al", "Al", "Al", "Al", "Al", "N", "N", "N", "N", "N", "N", "Ga", "Ga", "Ga", "Ga", "Ga", "Ga", "N", "N", "N", "N", "N", "N", "Al", "Al", "Al", "Al", "Al", "Al", "N", "N", "N", "N", "N", "N", "Ni", "V", "V", "V", "V", "Ni", "Ni", "Ni", "Ni", "Ni", "Ni", "Ni", "Ni", "V", "V", "V", "V", "Ni", "Ni", "Ni", "Ni", "Ni", "Ni", "Ni", "Ni", "V", "V", "V", "V", "Ni", "Ni", "Ni", "Ni", "Ni", "Ni", "Ni", "Ni", "V", "V", "V", "V", "Ni", "Ni", "Ni", "Ni", "Ni", "Ni", "Ni", "Ni"], "cartesian_positions_angstrom": [[-6.908, -0.654, -13.544], [-6.626, -4.671, -13.36], [-3.683, 1.956, -13.663], [-3.426, -1.95, -13.185], [-8.022, -2.661, -12.668], [-4.169, 3.971, -12.704], [-4.7, -0.048, -12.797], [-7.606, 1.335, -12.612], [-2.34, 0.421, -12.284], [-5.786, -2.109, -12.044], [-5.364, 2.015, -11.772], [-8.591, -0.672, -11.222], [-6.574, -3.991, -10.848], [-6.151, -0.071, -10.705], [-3.252, 1.948, -10.7], [-7.85, 0.796, -9.985], [-1.739, -0.991, -10.488], [-5.931, -2.044, -10.097], [-1.802, 0.887, -9.851], [-3.108, -1.682, -9.59], [-4.823, 1.022, -9.994], [-3.292, 3.65, -9.895], [-4.182, -2.819, -10.441], [-4.746, 0.928, -8.005], [-6.265, -1.871, -8.056], [-1.628, 0.905, -7.908], [-3.171, 3.628, -7.944], [-4.749, -2.79, -7.276], [-6.293, -0.053, -7.347], [-7.857, -2.705, -7.328], [-3.154, -1.807, -7.721], [-3.204, 0.042, -7.22], [-0.035, -0.006, -7.29], [-4.708, 2.7, -7.226], [-7.887, 0.84, -7.984], [-6.296, -0.024, -5.417], [-4.715, 2.705, -5.352], [-4.743, -2.755, -5.377], [-3.17, 0.016, -5.348], [-7.864, -2.719, -5.407], [-0.013, -0.009, -5.388], [-7.868, 0.882, -4.819], [-3.161, -1.824, -4.818], [-6.298, -1.827, -4.816], [-4.748, 0.896, -4.793], [-3.146, 3.625, -4.81], [-1.58, 0.912, -4.814], [-7.864, 0.908, -2.846], [-3.145, -1.816, -2.846], [-6.291, -1.816, -2.846], [-4.718, 0.908, -2.846], [-3.145, 3.632, -2.846], [-1.573, 0.908, -2.846], [-6.291, 0.0, -2.178], [-4.718, 2.724, -2.178], [-4.718, -2.724, -2.178], [-3.145, 0.0, -2.178], [-7.864, -2.724, -2.178], [0.0, 0.0, -2.178], [-6.291, 0.0, -0.286], [-4.718, 2.724, -0.286], [-4.718, -2.724, -0.286], [-3.145, 0.0, -0.286], [-7.864, -2.724, -0.286], [0.0, 0.0, -0.286], [-7.864, 0.908, 0.286], [-3.145, -1.816, 0.286], [-6.291, -1.816, 0.286], [-4.718, 0.908, 0.286], [-3.145, 3.632, 0.286], [-1.573, 0.908, 0.286], [-7.864, 0.908, 2.252], [-3.145, -1.816, 2.252], [-6.291, -1.816, 2.252], [-4.718, 0.908, 2.252], [-3.145, 3.632, 2.252], [-1.573, 0.908, 2.252], [-6.291, 0.0, 2.919], [-4.718, 2.724, 2.919], [-4.718, -2.724, 2.919], [-3.145, 0.0, 2.919], [-7.864, -2.724, 2.919], [0.0, 0.0, 2.919], [-6.288, -0.004, 4.809], [-4.717, 2.72, 4.819], [-4.72, -2.726, 4.812], [-3.146, -0.005, 4.806], [-7.865, -2.731, 4.814], [0.004, -0.012, 4.818], [-7.855, 0.906, 5.381], [-3.151, -1.817, 5.384], [-6.294, -1.817, 5.387], [-4.715, 0.899, 5.39], [-3.144, 3.618, 5.393], [-1.575, 0.896, 5.375], [-1.563, 0.88, 7.332], [-3.164, -1.814, 7.342], [-7.844, 0.905, 7.34], [-6.301, -1.815, 7.349], [-4.711, 0.896, 7.352], [-3.138, 3.602, 7.37], [-9.416, -0.008, 7.956], [-4.752, 2.713, 7.986], [-4.734, -2.725, 8.003], [-7.841, -2.77, 8.003], [-3.138, -0.007, 8.047], [-6.274, -0.002, 8.043], [-9.354, -0.045, 9.841], [-4.793, -2.757, 9.885], [-4.754, 2.759, 9.874], [-1.583, 2.64, 9.908], [-3.131, -0.027, 9.954], [-6.27, 0.066, 9.954], [-3.141, 3.587, 10.214], [-7.859, 0.919, 10.452], [-3.239, -1.853, 10.504], [-1.504, 0.801, 10.522], [-6.34, -1.793, 10.507], [-4.658, 0.972, 10.549], [-3.005, 3.703, 12.065], [-6.854, -1.479, 12.318], [-3.654, -2.113, 12.39], [-1.039, 0.434, 12.392], [-4.25, 1.449, 12.404], [-8.018, 0.664, 12.453], [-5.007, -0.468, 13.428], [-4.89, 3.673, 13.447], [-1.673, 2.33, 13.508], [-5.588, -2.742, 13.936], [-6.095, 1.618, 13.957], [-2.807, 0.266, 14.008], [-2.699, 4.476, 14.214], [-0.492, 0.967, 15.1], [-3.648, -1.767, 15.117], [-6.879, -0.499, 14.912], [-3.705, 2.286, 14.975], [-1.442, -1.092, 15.849], [-4.532, -3.898, 15.866], [-7.843, -2.475, 15.885], [-4.716, 0.266, 15.781], [-5.544, 2.268, 16.704], [-8.724, -0.456, 16.721], [-2.512, 0.886, 16.67], [-5.638, -1.867, 16.61], [-6.536, -3.88, 17.572], [-3.404, -1.162, 17.536], [-6.529, 0.152, 17.496], [-3.429, 2.932, 17.546], [-1.171, -0.481, 18.398], [-4.271, -3.25, 18.37], [-7.556, -1.89, 18.334], [-4.418, 0.847, 18.347], [-5.254, 2.874, 19.258], [-8.394, 0.114, 19.189], [-2.268, 1.525, 19.208], [-5.374, -1.262, 19.155], [-6.295, -3.352, 19.943], [-3.157, -0.598, 19.972], [-6.251, 0.793, 20.093], [-3.121, 3.585, 20.161], [-1.0, 0.138, 20.896], [-4.038, -2.665, 20.926], [-7.205, -1.331, 20.846], [-4.092, 1.454, 20.876], [-5.001, 3.492, 21.745], [-8.181, 0.66, 21.586], [-2.013, 2.172, 21.768], [-5.052, -0.623, 21.588]]}}], "notes_on_the_results": {"notes": ["in cells 1, 2 and 3 the two interfaces together hold much more N than the semiconductor's formula gives, as the search could add and remove atoms; a real contact with less N to draw on could have another barrier", "the search could add or remove atoms at the chemical potentials given, as if from a reservoir, and the interface energy includes what that gained; had the two crystals been their only source, with pure elements left over or the alloy's proportions shifted, the same cells would give 2.17 J/m², or less if those elements reacted in turn"]}, "run_times": ["structure search with the learned potential PET-MAD, 8 runs (108 to 227 atoms): 565 to 1,659 s each on 16 vCPUs (AMD EPYC, Intel Xeon).", "r²SCAN relaxation in our DFT code, 3 runs (168 to 217 atoms): 381 to 609 s each on 16 vCPUs (AMD EPYC, Intel Xeon).", "r²SCAN single point in our DFT code (217 atoms): 5,851 s on 16 vCPUs (Intel Xeon).", "r²SCAN single point in our DFT code, 2 runs (168 to 181 atoms): 195 to 464 s each on 16 vCPUs (AMD EPYC, Intel Xeon)."]}